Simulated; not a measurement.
{"formula": "RbTmSiSe4", "space_group": "P2_1/m", "property": "effective masses", "method": {"name": "r²SCAN+rVV10 without spin–orbit coupling or phonons, as the bare bands' conductivity masses, averaged over each edge's carriers at 300 K", "program": "Our DFT code and BoltzTraP2 26.3.1", "known_error": "We have no test with 4f electrons in the core, and in our tests against HSE06 with spin–orbit coupling, r²SCAN's mean masses were 8% off for the electrons of 12 semiconductors and 13% off for the holes of nine, which were mostly too light."}, "notes": ["A carrier's mass is the harmonic mean over directions.", "The distance to the next band is the least at one k-point, among the states within 0.1 eV of the edge.", "Real 4f levels, which are left out, can lie within the gap, and then take the place of a band edge.", "Coordinates of k are in the reciprocal axes of the conventional cell.", "The remaining notes are on the crystal's structure and ground state.", "Tm is calculated as trivalent, with its 4f electrons held in the core, so their moment and levels are left out. Its PAW file is pslibrary's, regenerated with an added f projector that was set by agreement with VASP.", "Tm's empty 4f level may really lie below the conduction band, and narrow the gap.", "The gap in r²SCAN+rVV10 is usually too narrow, unless a real 4f level lies inside it."], "values": {"electron_mass_mₑ": 0.72, "electron_masses_by_direction_mₑ": {"along b": 0.41, "along a": 0.61, "normal to the ab plane": 23}, "electron_density_of_states_mass_mₑ": 1.6, "effective_density_of_conduction_states_at_300_K_per_cm3": 5.1e+19, "conduction_bottom_at": "near k = (0.48, 0, −0.22)", "distance_to_the_next_conduction_band_eV": 0.32, "hole_mass_mₑ": 0.9, "hole_masses_by_direction_mₑ": {"along b": 0.34, "along a": 5.0, "normal to the ab plane": 5.9}, "hole_density_of_states_mass_mₑ": 1.9, "effective_density_of_valence_states_at_300_K_per_cm3": 6.5e+19, "valence_top_at": "Γ", "distance_to_the_next_valence_band_eV": 0.32}, "structure": {"cell": {"a": 6.528, "b": 6.899, "c": 9.168, "beta": 108.87}, "sites": [["Rb", "2e", 0.2518, 0.25, 0.4421], ["Tm", "2e", 0.272, 0.25, 0.9494], ["Si", "2e", 0.7187, 0.25, 0.8316], ["Se", "2e", 0.9131, 0.25, 0.6699], ["Se", "2e", 0.9357, 0.25, 0.078], ["Se", "4f", 0.4852, 0.505, 0.7937]], "relaxed_in": "r²SCAN+rVV10", "starting_structure": "a calculated one from the Alexandria database"}, "ground_state": {"method": "r²SCAN+rVV10", "program": "our DFT code", "energy_above_hull_meV_per_atom": 0, "magnetic_order_without_4f_moments": "none"}, "run_times": {"this_property": ["Our DFT code, r²SCAN+rVV10 single point with band energies, 6 runs (14 atoms, 24 k-points): from 8 s (bands at 48 k-points) to 22 s (bands at 224 k-points) on 16 vCPUs, summing to 82 s.", "Our DFT code, r²SCAN+rVV10 single point with band energies (14 atoms, 24 k-points, bands at 1 k-point): 34 s on 4 vCPUs (Intel Xeon).", "BoltzTraP2, band interpolation and Boltzmann transport (14 atoms, 4 bands, 748 irreducible k-points): 27 s on 4 vCPUs (Intel Xeon).", "Together these used 26 vCPU-minutes."]}}